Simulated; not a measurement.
{"formula": "Cs2RbVCl6", "space_group": "Fm-3m", "property": "effective masses", "method": {"name": "r²SCAN+U+rVV10 without spin–orbit coupling or phonons, as the bare bands' conductivity masses, averaged over each edge's carriers at 300 K", "program": "The DFT code and BoltzTraP2 26.3.1"}, "notes": ["The distance to the next band is the least at one k-point, among the states within 0.1 eV of the edge.", "The masses are averaged over magnetic domains.", "A density-of-states mass is that of one band with both spins which would hold as many carriers.", "The moments are held in their order, which a real crystal may have lost at 300 K. Another order, even of nearly the same energy, can halve or double a heavy mass.", "These masses can depend strongly on the U, and with the same U two codes differed by a quarter in one of our tests. Real carriers in such a crystal may hop as small polarons, which are left out.", "The remaining notes are on the crystal's structure and ground state.", "In our tests on five chlorides and bromides, the gap in r²SCAN with a U was up to 1.5 eV too narrow.", "r²SCAN+U+rVV10 can choose the wrong magnetic order, or give one to a crystal that really has none."], "caution": "Some of these results are doubtful; see the notes after them.", "structure": {"cell": {"a": 10.834}, "sites": [["Cs", "8c", 0.25, 0.25, 0.25], ["Rb", "4a", 0, 0, 0], ["V", "4b", 0.5, 0.5, 0.5], ["Cl", "24e", 0.28, 0, 0]], "relaxed_in": "r²SCAN+U+rVV10 (U = 1 eV on V)", "starting_structure": "a calculated one from the Alexandria database"}, "values": {"electron_mass_mₑ": 21, "electron_density_of_states_mass_mₑ": 6.0, "effective_density_of_conduction_states_at_300_K_per_cm3": 3.7e+20, "conduction_bottom_at": "Γ", "distance_to_the_next_conduction_band_of_its_spin_eV": 1.44, "distance_to_the_conduction_bottom_of_the_other_spin_eV": 1.15, "hole_mass_mₑ": 13, "hole_density_of_states_mass_mₑ": 9.0, "effective_density_of_valence_states_at_300_K_per_cm3": 6.8e+20, "valence_top_at": "X", "distance_to_the_next_valence_band_of_its_spin_eV": 0.0, "distance_to_the_valence_top_of_the_other_spin_eV": 0.94}, "ground_state": {"method": "r²SCAN+U+rVV10", "program": "dft", "energy_above_hull_meV_per_atom": 15, "magnetic_order": "ferromagnetic", "kind_of_order_is_decided_in_this_method": false}, "notes_on_the_results": {"notes": ["The gap of these bands, 1.60 eV, is well under HSE06's, 3.06, but HSE06 can overstate the gaps of such compounds, so either may be the nearer.", "The remaining notes are on the crystal's structure and ground state.", "The magnetic order is undecided, since the lowest states are too close to rank with confidence. The spins lie 7.7 Å or more apart and hardly couple, so they would be paramagnetic at all but the lowest temperatures.", "The gap depends on the order: in r²SCAN+U+rVV10 and on the same k-points, another state, with opposed spins and no net moment, has a gap that is 0.07 eV wider."], "on_the_method": {"known_error": "We have no test on magnets or on bands as narrow as its electrons' and holes', whose masses depend strongly on the functional and the U, and whose real carriers often hop as small polarons."}}, "run_times": {"this_property": ["r²SCAN+U+rVV10 single point with band energies, 4 runs (10 atoms, 128 k-points, spin-polarised): from 11 s (bands at 32 k-points) to 36 s (bands at 320 k-points) on 16 vCPUs, summing to 79 s.", "BoltzTraP2, band interpolation and Boltzmann transport (10 atoms, 3 bands, 122 irreducible k-points): 3 s on 4 vCPUs (AMD EPYC).", "Together these used 21 vCPU-minutes."]}}